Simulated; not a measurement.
{"formula": "BaZn2SnSi", "space_group": "I4mm", "property": "optical response and colour of a metal", "method": {"name": "r²SCAN", "program": "dft", "known_error": "In our tests on 21 metals, its reflectance near 633 nm missed the measured one by 4 percentage points in the median, but by 19 to 28 in copper, TiN and AuAl₂, and in an earlier test by 38 in VN."}, "notes": ["The spectrum is that of independent particles, without local fields or spin–orbit coupling. The free electrons' damping isn't calculated, but taken as 0.1 eV. The transitions between bands are smeared by 0.1 eV, and their lifetimes, which would smooth peaks and dips, are left out.", "A reflectance is a flat surface's at normal incidence, and the colour is that of its mirror reflection in daylight. They and ε are means over polarisations. The film is free-standing and has that mean ε, and the sunlight is AM1.5G. The sphere is far smaller than the wavelength, and a value for a range is a mean over photon energy.", "The lowest plasmon is taken as the first energy at which ε₁ rises through zero with an ε₂ under 2, or under 5 if that zero is sharp. The strongest peak of energy loss can lie far higher. Over 8 eV ε₁ often grazes zero, so the plasmon can be many eV wide, and another zero could have counted. Its energy hasn't been tested against measurement."], "structure": {"cell": {"a": 4.642, "c": 10.723}, "sites": [["Ba", "2a", 0, 0, 0], ["Zn", "4b", 0, 0.5, 0.2384], ["Sn", "2a", 0, 0, 0.3761], ["Si", "2a", 0, 0, 0.6268]], "relaxed_in": "r²SCAN", "starting_structure": "a calculated one from the Open Quantum Materials Database"}, "values": {"unscreened_plasma_energy_of_free_electrons_eV": 3.65, "least_unscreened_plasma_energy_over_polarisations_eV": 2.78, "polarisation_of_plasmon_and_onset": "across c", "lowest_plasmon_eV": 12.25, "interband_onset_eV": null, "reflectance_percent": {"450 nm": 58, "550 nm": 52, "633 nm": 52, "650 nm": 52}, "permittivity_at_633_nm": {"ε1": 7.3, "ε2": 23}, "interband_ε2": {"0.5 eV": 18, "0.75 eV": 15, "1 eV": 15, "1.25 eV": 19, "1.5 eV": 20, "2 eV": 23, "3 eV": 18, "5 eV": 5.8}, "colour_CIELAB": {"L*": 78, "a*": 0, "b*": -5, "C*": 5}, "sunlight_absorbed_by_an_opaque_piece_percent": 46, "daylight_through_a_10_nm_film_percent": 18, "width_of_hyperbolic_range_eV": 0.0, "absorption_of_a_small_sphere_in_water_um2_per_um3": {"400 to 700 nm": 11, "700 to 1350 nm": 5.1}, "mean_interband_ε2_from_800_to_2500_nm": 17}, "ground_state": {"method": "r²SCAN", "program": "dft", "energy_above_hull_meV_per_atom": 36, "magnetic_order": "none"}, "notes_on_the_results": {"notes": ["The free electrons' plasma energy is 3.65 eV (4.0 across c and 2.8 along c). The plasmon is given for light polarised across c, where the crystal conducts best. That polarisation's ε₁ first rises through zero at 1.05 eV, but with an ε₂ of 17 that is too damped to count as a plasmon. The lowest zero that is sharp, or has little loss, is the plasmon at 12.25 eV.", "Up to 8 eV, the mean ε₂ of the transitions between bands has a local peak of 28 at 2.5 eV. For light polarised across c, the ε₂ of the transitions between bands is already over 1 at 0.3 eV, the lowest energy that is looked at, so no onset is given. A clear window, in which it stays under 1 just above the plasmon, is looked for only where the plasmon lies under 5 eV.", "At 633 nm, depending on the polarisation, it reflects 49% across c and 57% along c, a contrast of 8 points.", "The absorption of a small sphere of it in water has no strong, clear peak between 0.5 and 5 eV, but rises to 83 μm² per μm³ by 5 eV. The sphere's plasmon needs ε₁ near −3.5 and a small ε₂.", "From 0.52 eV to 1.04 eV, ε₁ is negative for one polarisation and positive for another. But to count as hyperbolic it has to be larger in size than ε₂ in both, and no such range is 0.05 eV wide. Within that stretch it comes nearest at 0.66 eV, where ε is −25 + 24i across c and 12 + 12i along c."]}, "run_times": {"this_property": ["r²SCAN single point with independent-particle optics (5 atoms, 512 k-points, 66 bands, k·p interpolation between the k-points): 46 s on 4 vCPUs (AMD EPYC)."]}}